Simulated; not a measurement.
{"title": "H• breaking the Ge–Si back bond of (*Ge)(*Si)(*SiCl)GeCl, from the Ge side, on Si₀.₅Ge₀.₅(100)-(2×1), with one Cl on each dimer atom, at site 5", "sort": "a radical's attack on a back bond", "process": "chemical etching, by neutral molecules or atoms in a vacuum, with no ions, light or solvent", "equation": "(*Ge)(*Si)(*SiCl)GeCl + H(g) → (*Ge)(*SiCl)GeHCl + *Si•", "notation": "A star marks an atom that is bound to the rest of the solid, a dot a dangling bond, and (g) one molecule or atom in the gas.", "surface": "Si₀.₅Ge₀.₅(100)-(2×1), with one Cl on each dimer atom.", "molecules": ["H, hydrogen atom"], "series": [{"series": "A radical breaks one of a surface atom's bonds (the surface: Si₀.₅Ge₀.₅(100)-(2×1), with one Cl on each dimer atom; the site: 5; the bond: to *Si (a back bond); the atom's end groups: Cl; the atom's bonds to the solid: 3; the atom that the radical attacks: the reacting one)", "what_changes": "the etchant", "here": "H"}, {"series": "A radical breaks one of a surface atom's bonds (the etchant: H; the surface: Si₀.₅Ge₀.₅(100)-(2×1), with one Cl on each dimer atom; the site: 5; the atom's end groups: Cl; the atom's bonds to the solid: 3; the atom that the radical attacks: the reacting one; the kind of bond: one to the solid)", "what_changes": "the bond", "here": "to *Si (a back bond)"}, {"series": "A radical breaks one of a surface atom's bonds (the etchant: H; the atom's end groups: Cl; the atom's bonds to the solid: 3; the atom that the radical attacks: the reacting one; the kind of bond: one to the solid)", "what_changes": "the surface and its site, and where an atom has unlike bonds the one that breaks", "here": "Si₀.₅Ge₀.₅(100)-(2×1), with one Cl on each dimer atom; site 5; (*Ge)(*Si)(*SiCl)GeCl; bond to *Si (a back bond)"}, {"series": "A radical breaks one of a surface atom's bonds (the etchant: H; the surface: Si₀.₅Ge₀.₅(100)-(2×1), with one Cl on each dimer atom; the site: 5; the atom's end groups at first: Cl; the atom that the radical attacks: the reacting one; the kind of bond: one to the solid; the earlier steps' gas: Cl₂)", "what_changes": "the number of earlier steps on that atom, and where an atom has unlike bonds the one that breaks", "here": "0, (*Ge)(*Si)(*SiCl)GeCl, bond to *Si (a back bond)"}, {"series": "A radical breaks one of a surface atom's bonds (the etchant: H; the surface: Si₀.₅Ge₀.₅(100)-(2×1), with one X on each dimer atom; the site: atom 54, (*Ge)(*Si)(*SiX)GeX; the bond: to *Si (a back bond); the atom's end groups: X; the atom's bonds to the solid: 3; the atom that the radical attacks: the reacting one)", "what_changes": "the halogen X", "here": "Cl"}], "method": {"slab": "The slab was cut from the bulk crystal, with 7 atomic layers and an H-capped back. The lowest 2 layers and their H are held. For this record DFT relaxed all but the 32 held atoms of the slab's 80 (Ge₂₈Si₂₈H₁₆Cl₈), in a periodic cell of 11.07 by 11.07 Å at 90° (1.22 nm²) that is 25 Å high. The cell's sides and the held atoms' places were set beforehand, with our DFT code, another plane-wave PAW code.", "dft": "Plane-wave PAW DFT in VASP 6.6.1, with a cutoff of 500 eV, a 2×2 mesh of k-points shifted from Γ by 0.5 and 0.5 of a step, Gaussian smearing of 0.01 eV and a dipole correction. Each gas is one molecule in a box, at the same cutoff. The PAW datasets are VASP's Cl_h, Ge_GW, Ge_d, H_GW and Si, whose projectors are applied in real space on slabs. Of an element's two, the one with the d shell as valence is for its atoms in the bonds that the search named, those that leave, those bound to N, O or F before the step, and a gas's. Structures were converged on r²SCAN+rVV10's own forces, to 0.03 eV/Å unless a doubt says otherwise, by our optimiser, in which a learned potential only chooses the next point. Each energy is then a single point from a fresh start, with its total moment held at a whole number. Where a closed shell on a slab had orbitals that polarise easily, or a narrow gap, a start with opposed moments was tried too, and a triplet if that won, if the gap was narrow or, in r²SCAN+rVV10, if one atom had filled and empty levels close together. A molecule with a small gap was tried at other total moments. Other methods began from r²SCAN+rVV10's moments, and on a slab kept an open shell's total. The lowest state is given, and that search can miss a lower one. The values in HSE06-D3(BJ), rev-vdW-DF2 and RPBE are such single points on r²SCAN+rVV10's structures, and not those methods' own minima or saddles. RPBE has no dispersion term, so can put a state that dispersion binds, as it does a large adsorbed molecule, far too high. Short launches in RPBE start each run, seed its spins, and print the charges of r²SCAN+rVV10's orbitals, which they then hold still. Their energies and forces, of which VASP can warn, aren't used. HSE06's exact exchange is on VASP's coarser grid (PRECFOCK = Fast), which by an estimate puts about 1% of such cases off by 0.02 to 0.05 eV, or over 10% of a small value.", "search": "Paths were searched with the potential PET-MAD (PET-MAD-S 1.6, learned from r²SCAN without spin), with D3(BJ) added. From 1 choice of reacting atoms it relaxed 80 poses with the bonds half made, tried to climb from 3 of them to saddles, and drove the bonds from 26 other starts, and found 2 paths, repeats included. One of the lowest paths was then tried in DFT. A path, or another reaction altogether, may exist. Beside those counts, a second search from 24 new starts, with another learned potential, offered DFT no further path. Paths that begin after some other reaction were refused. Products with no other broken bond were also sought from every side of the bond. In a further try DFT led the etchant to the bond along 5 open lines, which PET-MAD had helped to choose. On a line, one of the etchant's atoms was held near points 0.2 Å apart while the rest relaxed roughly, and was then let go. Saddles were sought freely from the humps of any line that ended as asked. Of 5 starts, none gave the step's new bonds with no other change, and 5 took the etchant to another atom or bond.", "zero_point_terms": "They are harmonic, from the vibrations of 9 atoms at and around the reacting bonds, with all the others held. DFT's are from central differences of 0.03 Å, which soften the turning of an X–H, so that a free H₂'s or HF's reads up to about 200i cm⁻¹. "}, "known_errors": ["For five abstractions of H from silanes and germane by H or Br atoms in the gas, whose measured activation energies are 0.03 to 0.22 eV, r²SCAN+rVV10 and HSE06-D3(BJ) gave no barrier, and CCSD(T) on r²SCAN+rVV10's paths was 67% too low, so all missed our mark. The highest step of one atom's removal didn't predict the measured activation energies of eight whole etches of Si and SiO₂, and missed our mark. Three of those, all by halogens or their atoms, had a stage for which no path to a stable product was found, and the other five were off by 0.8 eV on average (about 80%). These checks, and any counts of repeated searches, are from calculations in our DFT code, another code. The quickest 26 of 28 steps that were searched afresh in both codes had the same sort of outcome, though in one a search found only a part of the path. Their r²SCAN+rVV10 barriers and other energies differed by a mean 0.018 eV (under 2%), and by at most 0.05 eV but for two reaction energies (0.13 and 0.28 eV), whose searches probably found different products. The other 2 weren't compared.", "In a random 44 steps with a whole barrier, a harder search from another seed moved that by a mean 0.04 eV (3%), and lowered no highest saddle by over 0.05 eV, but in two it found only a barrier 0.3 or 0.5 eV (5 or 48%) higher. Of eight with a partial or stray path, it lowered one by 1.05 eV (75% of those barriers' mean). Of 11 with no barrier, it gave a saddle in one. ", "Energies are electronic ones, extrapolated to no smearing, with no zero-point, thermal or entropy terms and no spin–orbit coupling. They hold for this slab and coverage, and the slab's size wasn't varied for this case.", "So the lack of a path doesn't show that this step is hard."], "doubts": ["Semilocal DFT spreads an unpaired electron too widely, which usually lowers a radical's barriers, and can remove them.", "The alloy is one random arrangement, with each layer half Ge and every dimer Si–Ge, whereas Ge gathers at a real face.", "Some of these results are doubtful; see the notes after them."], "reacting_bonds": {"mechanism_searched": "The radical binds to the reacting Ge atom, and the bond parts. An attack on the bond's other atom is another step.", "where_the_product's_search_began": "directly", "bonds_to_form": ["Ge54–H81"], "bonds_to_break": ["Ge54–Si43"]}, "outcome": "No path for this step was found, so the barrier is unknown. The search ended thus: “It reacted in another way first.” The product is the lowest that a separate search with the potential found, relaxed by DFT.", "values": [{"quantity": "barrier", "definition": "No path was found.", "eV": null}, {"quantity": "reaction energy, with further reactions", "definition": "The energy of the surface after the step less that of the reactants apart. It's negative where the step releases energy. It isn't that of the equation as written, since other bonds have changed too (in the surface after the step, Si43–H81 formed).", "eV": {"r²SCAN+rVV10": -0.91, "HSE06-D3(BJ)": -0.77, "rev-vdW-DF2": -1.07, "RPBE": -0.76}, "agreement": "The slab's 3 methods with dispersion agree on the sign, and span 0.30 eV, or 33% of r²SCAN+rVV10's value. RPBE, without dispersion, has the same sign as r²SCAN+rVV10.", "zero_point_term_to_add_eV": {"r²SCAN+rVV10": 0.17}}], "states": {"about": "All of these are r²SCAN+rVV10's, unless a key names another method. An atom's number is its place in the cell, and a bonded neighbour is any atom within about 1.3 times the sum of the covalent radii, which at a saddle can be a mere contact. Energies count from the surface before the step, with any arriving gas far away. Stiff vibrations are the harmonic ones above 1300 cm⁻¹, of the atoms around the reacting bonds alone. An atom's moment is that within its Voronoi cell. A slab's gap and edges are those of the whole thin slab at its k-points, surface states and underside included, so they aren't the material's own. Those points omit Γ, so they can overstate even the slab's gap, and serve only to compare states. The dipole is the whole cell's, and is positive where its positive end is on top. Bader's charges are left out where their basins were doubtful, and on a slab with covalent bonds between like atoms, where their signs can mislead. Hirshfeld's are on another scale, and are usually several times smaller. ", "in_order": [{"state": "the surface before the step", "is": "a minimum", "lengths_Å": {"Ge54–Si43": 2.41}, "bonded_neighbours_Å": {"Si43": "Si51 2.35, Si35 2.37, Si34 2.38, Ge54 2.41", "Ge54": "Cl78 2.16, Si43 2.41, Si55 2.47, Ge46 2.44"}, "hirshfeld_charges_e": {"Si43": -0.01, "Ge54": 0.1}, "gap_eV": {"r²SCAN+rVV10": 1.48, "HSE06-D3(BJ)": 1.89}, "band_edges_from_the_vacuum_eV": {"r²SCAN+rVV10": {"highest_filled": -6.3, "lowest_empty": -4.82}, "HSE06-D3(BJ)": {"highest_filled": -6.59, "lowest_empty": -4.7}}, "dipole_e_Å": -0.9}, {"state": "the arriving gas", "is": "an atom of H", "bonded_neighbours_Å": {"H81": "none"}, "hirshfeld_charges_e": {"H81": 0.0}, "moments_muB": {"molecule": 1.0, "H81": 1.0}}, {"state": "the surface after the step", "is": "a minimum", "energy_eV": -0.91, "lengths_Å": {"Ge54–H81": 2.01, "Ge54–Si43": 3.37}, "stiff_vibrations_per_cm": [1765], "bonded_neighbours_Å": {"Si43": "H81 1.53, Si51 2.33, Si34 2.34, Si35 2.36", "Ge54": "Cl78 2.18, Si55 2.48, Ge46 2.53", "H81": "Si43 1.53"}, "hirshfeld_charges_e": {"Si43": 0.04, "Ge54": 0.16, "H81": -0.08}, "moments_muB": {"cell": 1.0, "Ge54": 0.36, "Cl78": 0.11}, "gap_eV": {"r²SCAN+rVV10": 0.68, "HSE06-D3(BJ)": 1.03}, "band_edges_from_the_vacuum_eV": {"r²SCAN+rVV10": {"highest_filled": -5.93, "lowest_empty": -5.25}, "HSE06-D3(BJ)": {"highest_filled": -6.15, "lowest_empty": -5.11}}, "dipole_e_Å": -0.91, "other_bonds_since_the_reactants": "Si43–H81 formed"}]}, "structures": {"about": "Positions in Å of the reacting groups and the atoms that hold them, with the vacuum along +z. The minima and saddles are r²SCAN+rVV10's. The slab is periodic in its plane, so two bonded atoms may be printed a cell apart.", "the surface before the step": "Si34 5.54 8.31 12.64; Si35 2.77 11.05 12.39; Si43 4.10 9.77 13.86; Ge46 1.29 6.96 13.93; Si51 5.01 11.51 15.15; Ge54 2.25 8.88 15.11; Si55 0.48 10.61 15.09; Cl78 2.75 8.39 17.16", "the surface after the step": "Si34 5.61 8.31 12.56; Si35 2.75 11.01 12.40; Si43 4.26 9.81 13.74; Ge46 1.27 7.01 14.08; Si51 5.06 11.53 15.10; Ge54 1.76 8.82 15.77; Si55 0.31 10.73 15.15; Cl78 0.98 8.30 17.74; H81 3.51 9.00 14.79"}, "notes_on_the_results": {"doubts": ["By the surface after the step, Si43–H81 formed too. The equation doesn't show that, and the energies include it.", "One of the potential's lowest adsorbed complexes reacted as DFT relaxed it, by this step or another, so there may be a way with no barrier."]}, "run_times": ["search for the step's paths with the learned potential PET-MAD and D3(BJ), 2 runs (81 atoms): 592 to 936 s each on 16 vCPUs (AMD EPYC).", "starts for a second search with the learned potential PET-MAD and D3(BJ), 2 runs (81 atoms): 96 to 129 s each on 8 vCPUs (AMD EPYC).", "searches for saddles and their ends with a learned potential, and not DFT, 2 runs (81 atoms): 31 to 79 s each on one shared H100.", "search for the lowest product with the learned potential PET-MAD and D3(BJ) (81 atoms): 118 s on 16 vCPUs (Intel Xeon).", "single points on a second search's paths with the learned potential PET-MAD and D3(BJ) (81 atoms): 17 s on 4 vCPUs (AMD EPYC).", "single points of a molecule or a capped cluster in HSE06-D3(BJ), ωB97M-V, r²SCAN+rVV10, in a triple-zeta basis, in PySCF, 4 runs (28 to 29 atoms): 218 to 875 s each on 16 vCPUs (AMD EPYC, Intel Xeon).", "single points of a molecule or a capped cluster in HSE06-D3(BJ), ωB97M-V, r²SCAN+rVV10, in a triple-zeta basis, in PySCF (1 atoms): 7 s on 8 vCPUs (Intel Xeon).", "search for open lines to the bond with the learned potential PET-MAD and D3(BJ) (81 atoms): 137 s on 16 vCPUs (Intel Xeon).", "search for an intact product with the learned potential PET-MAD and D3(BJ) (81 atoms): 216 s on 16 vCPUs (Intel Xeon)."]}